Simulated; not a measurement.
{"formula": "Hf3Cu2Zn4", "space_group": "C2/m", "property": "Bader charges", "method": {"name": "r²SCAN, with Bader's analysis of the density", "program": "our DFT code", "known_error": "In our tests on over 100 crystals, our DFT code's and VASP's mean charges of an element differed by 0.01 e in the median, and by about 0.3 e at most, in perchlorates, where our DFT code's match a calculation with all the electrons."}, "notes": ["Sites are numbered by element in the order of the structure's list, and are given only where an element's atoms differ by 0.05 e or more.", "A Bader charge is not an oxidation state: in a salt it's usually smaller, and in an alloy it also counts how the atoms share the space.", "Our own script averages the atoms' charges, and gives any maximum of the density on a bond between two like atoms of a non-metal or metalloid to those atoms.", "Electrons between the atoms, as in an electride, count as an atom's unless the density has a maximum there.", "The values leave out spin–orbit coupling."], "structure": {"cell": {"a": 9.626, "b": 4.253, "c": 7.951, "beta": 117.82}, "sites": [["Hf", "2a", 0, 0, 0], ["Hf", "4i", 0.3273, 0, 0.343], ["Cu", "4i", 0.4022, 0, 0.7339], ["Zn", "4i", 0.0439, 0, 0.3778], ["Zn", "4i", 0.2798, 0, 0.9448]], "relaxed_in": "r²SCAN", "starting_structure": "a calculated one from the Alexandria database"}, "values": {"mean_charges_e": {"Hf": 1.42, "Cu": -0.85, "Zn": -0.64}, "charges_of_unlike_sites_e": {"Hf1": 1.38, "Hf2": 1.44, "Zn1": -0.68, "Zn2": -0.61}, "mean_basin_volumes_Å3": {"Hf": 15.1, "Cu": 16.5, "Zn": 16.5}}, "ground_state": {"method": "r²SCAN", "program": "our DFT code", "energy_above_hull_meV_per_atom": 51, "magnetic_order": "none"}, "run_times": {"this_property": ["Our DFT code, r²SCAN single point with Bader charges (9 atoms, 720 k-points): 23 s on 16 vCPUs (AMD EPYC)."]}}